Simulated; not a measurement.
{"formula": "Ga4SnSe7", "space_group": "Pc", "property": "an insulator's quasiparticle gap, as photoemission measures it", "method": {"name": "G₀W₀, starting from the crystal as relaxed in r²SCAN+rVV10", "program": "dft", "settings": {"start": "PBE"}, "as_run": ["G₀W₀ from PBE, by the DFT code, on the structure that r²SCAN+rVV10 relaxed in the DFT code, with the screening's full dependence on frequency and without spin–orbit coupling or phonons."], "by_quantity": ["band gap, least direct gap: G₀W₀ from PBE"], "in_general": "One step of many-body perturbation theory corrects a starting functional's band edges for screened exchange and correlation. Excitons, phonons and spin–orbit coupling, which usually lower absorption edges, are left out. Started from r²SCAN it averaged 0.1 eV above 24 simple solids' measured gaps, and started from HSE06 0.3, scattering by 0.2. From r²SCAN, shallow filled d levels left gaps too narrow, by 1.4 eV in CuCl and 0.5 in ZnO, probably partly because our basis is incomplete. The DFT code calculates the quasiparticle levels. Our own scripts extrapolate them in plane waves and k-points, interpolate the corrections onto the crystal's denser bands, and for heavy atoms may estimate spin–orbit coupling from its effect in r²SCAN.", "caveats": ["One step of GW depends on its start. From PBE it usually leaves gaps too narrow, most with shallow filled d levels, or where it more than doubles PBE's gap."]}, "notes": ["G₀W₀ from PBE, by the DFT code, on the structure that r²SCAN+rVV10 relaxed in the DFT code, with the screening's full dependence on frequency and without spin–orbit coupling or phonons."], "caution": "Some of these results are doubtful; see the notes after them.", "structure": {"cell": {"a": 7.592, "b": 6.676, "c": 13.044, "beta": 106.78}, "sites": [["Ga", "2a", 0, 0.0614, 0], ["Ga", "2a", 0.2489, 0.4238, 0.5076], ["Ga", "2a", 0.3726, 0.2476, 0.2429], ["Ga", "2a", 0.5031, 0.073, 0.0028], ["Sn", "2a", 0.847, 0.3685, 0.1936], ["Se", "2a", 0.0909, 0.0583, 0.194], ["Se", "2a", 0.2115, 0.2444, 0.9232], ["Se", "2a", 0.3727, 0.413, 0.695], ["Se", "2a", 0.487, 0.2683, 0.4393], ["Se", "2a", 0.6096, 0.0537, 0.1965], ["Se", "2a", 0.7293, 0.2676, 0.9535], ["Se", "2a", 0.9539, 0.2745, 0.4344]], "relaxed_in": "r²SCAN+rVV10", "starting_structure": "a measured one from the Crystallography Open Database"}, "values": {"band_gap_by_G₀W₀_from_PBE_in_eV": 2.76, "least_direct_gap_by_G₀W₀_from_PBE_in_eV": 2.83, "excess_of_the_least_direct_gap_over_the_band_gap_by_G₀W₀_from_PBE_in_eV": 0.07}, "notes_on_the_results": {"notes": ["Band gap by G₀W₀: 2.76 eV, indirect, from the zone-boundary point k = (0.5, 0, 0) to Γ. The least direct gap is 2.83 eV, at Γ. Here k is in the reciprocal axes of the conventional cell.", "In PBE, G₀W₀'s two edge states lie 1.76 eV apart. With bare exact exchange in place of PBE's exchange and correlation they would lie 7.6 eV apart, so screening takes back 4.9 eV. The quasiparticles' weights Z are 0.76 at the top and 0.78 at the bottom.", "Convergence: 12 k-points, with the screening and the empty bands cut off at 100 eV, give an unconverged 2.77 eV. Extrapolating the mesh, from 4 and 12 points, changes that by +0.02 eV. Extrapolating the basis, by runs with harder PAW files and cutoffs of up to 260 eV on a coarser mesh, and by a remainder that is fitted to higher cutoffs in small cells, changes it by −0.03 eV. An edge lies between the mesh's points, where the correction is interpolated. The numerical error is about ±0.06 eV, mostly from the basis.", "Spin–orbit coupling narrows r²SCAN's gap by 0.02 eV."], "on_the_method": {"caveats": ["An edge lies between the mesh's points, where the correction is interpolated. The numerical error is about ±0.06 eV, mostly from the basis."], "uncertainty_of_the_calculation": {"band gap": "0.06 eV"}}}, "run_times": {"this_calculation": ["G₀W₀@PBE quasiparticle energies with their ground state, 2 runs (24 atoms): 3.8 min (2 k-points, 1,764 bands, 105 eV screening cutoff) and 6.2 min (4 k-points, 1,615 bands, 100 eV screening cutoff) on 16 vCPUs (AMD EPYC).", "G₀W₀@PBE quasiparticle energies with their ground state, 3 runs (24 atoms): from 9.7 min (2 k-points, 3,264 bands, 165 eV screening cutoff) to 1.8 h (2 k-points, 6,243 bands, 260 eV screening cutoff) on 60 vCPUs (AMD EPYC), summing to 2.5 h.", "G₀W₀@PBE quasiparticle energies with their ground state (24 atoms, 2 k-points, 1,615 bands, 100 eV screening cutoff): 7.7 min on 4 vCPUs (AMD EPYC).", "r²SCAN+rVV10 single point with band energies (24 atoms, 18 k-points, bands at 5 k-points): 11 s on 16 vCPUs (AMD EPYC).", "r²SCAN single point (24 atoms, 18 k-points): 22 s on 4 vCPUs (AMD EPYC).", "r²SCAN single point (24 atoms, 72 k-points): 27 s on 16 vCPUs (AMD EPYC).", "r²SCAN single point with band energies, 2 runs (24 atoms, 18 k-points): 24 s (bands at 21 k-points) and 36 s (bands at 68 k-points) on 16 vCPUs (AMD EPYC).", "r²SCAN single point with band energies (24 atoms, 18 k-points, bands at 1 k-point): 20 s on 4 vCPUs (AMD EPYC).", "r²SCAN+SOC single point with band energies (24 atoms, 18 k-points, with a search for the band edges over many further k-points): 60 s on 16 vCPUs (AMD EPYC).", "Together these used 155 vCPU-hours."]}}